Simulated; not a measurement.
{"formula": "CaZr2IrO8", "space_group": "Cmmm", "property": "electronic permittivity and Born charges", "method": {"name": "HSE06 perturbation theory, with the ions held, on the structure from r²SCAN, in its magnetic order", "program": "dft", "known_error": "In our tests of HSE06 on 15 magnetic insulators, beside four in which it gave no value or didn't finish, the electronic permittivity was typically 6% from the measured one, and no crystal's mean error was much over 10%, except in two compounds of Eu, whose values were 20 and 51% too high, but no tested crystal had a moment on a 4d or 5d metal."}, "notes": ["The indices and the reflectance, at normal incidence, hold well below the gap and above the vibrations, and the polarisability is by Clausius and Mossotti's relation. A single permittivity is a mean over directions, and the single index and the reflectance follow from the mean electronic permittivity. The principal indices are listed lowest first, and the birefringence is their spread.", "Tensors have x along a and y in the plane of a and b, and a Born tensor is that of the atom at its site's listed position, with a row for each direction of the field. An element's sites are numbered in the structure's order.", "The structure's stability wasn't tested in HSE06.", "The values leave out spin–orbit coupling.", "The remaining notes are on the crystal's structure and ground state.", "The magnetic orders were compared without spin–orbit coupling, which is strong on Ir, and can change which is lowest.", "r²SCAN can choose the wrong magnetic order, or give one to a crystal that really has none."], "caution": "Some of these results are doubtful; see the notes after them.", "values": {"electronic_permittivity": 6.14, "refractive_index": 2.48, "principal_refractive_indices": [2.351, 2.427, 2.646], "birefringence": 0.295, "reflectance_below_the_gap": 0.181, "electronic_polarisability_Å3_per_formula_unit": 23.1, "electronic_permittivity_tensor": [[7.0, 0, 0], [0, 5.89, 0], [0, 0, 5.53]], "born_charges_e": [{"site": "Ca", "mean": 2.57, "tensor": [[1.3, 0, 0], [0, 2.8, 0], [0, 0, 3.61]]}, {"site": "Zr", "mean": 6.59, "tensor": [[7.96, 0, 0], [0, 5.25, 0], [0, 0, 6.55]]}, {"site": "Ir", "mean": 7.42, "tensor": [[8.19, 0, 0], [0, 7.92, 0], [0, 0, 6.16]]}, {"site": "O1", "mean": -2.83, "tensor": [[-1.41, 0, 0], [0, -2.74, 0], [0, 0, -4.36]]}, {"site": "O2", "mean": -3.0, "tensor": [[-1.58, 0, 0], [0, -5.45, 0], [0, 0, -1.98]]}, {"site": "O3", "mean": -2.87, "tensor": [[-4.86, 0, 2.03], [0, -1.21, 0], [1.63, 0, -2.55]]}]}, "structure": {"cell": {"a": 6.794, "b": 6.878, "c": 6.548}, "sites": [["Ca", "2a", 0, 0, 0], ["Zr", "4l", 0, 0.5, 0.2457], ["Ir", "2d", 0, 0, 0.5], ["O", "4i", 0, 0.3191, 0], ["O", "4j", 0, 0.2862, 0.5], ["O", "8o", 0.1967, 0, 0.2919]], "relaxed_in": "r²SCAN", "starting_structure": "a calculated one from the Alexandria database"}, "ground_state": {"method": "r²SCAN", "program": "dft", "energy_above_hull_meV_per_atom": 94, "magnetic_order": "antiferromagnetic"}, "notes_on_the_results": {"notes": ["Where the gap without exact exchange is narrow or closed, as it is here, HSE06's electronic permittivity can be far off.", "The remaining notes are on the crystal's structure and ground state.", "Without a U, the gap in r²SCAN of a compound with moments on an open d shell can be several times too narrow."]}, "run_times": {"this_property": ["HSE06 single point (24 atoms, 32 k-points, spin-polarised): 40 s on 16 vCPUs (Intel Xeon).", "HSE06 DFPT permittivity and Born charges with their ground state (24 atoms, 32 k-points, spin-polarised): 43 min on 32 vCPUs (Intel Xeon).", "Together these used 23 vCPU-hours."]}}